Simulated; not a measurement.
{"formula": "HoPt2", "space_group": "Fd-3m", "property": "surface energy and work function", "of": {"face": "(1 1 1)", "terminations": ["3 Pt, with Ho at 1.65 Å beneath it as cut", "Ho, with Pt at 0.55 Å beneath it as cut"]}, "method": {"name": "r²SCAN on a slab", "program": "our DFT code", "known_error": "In our r²SCAN tests, work functions were 0.2 eV too low on average and up to 0.7 (37 faces of 16 crystals), and five elements' mean surface energies within 21% of measurement; compounds' are untested."}, "notes": ["The surface stress is rough: in our test on one face of a metal, it went from 0.8 to 1.9 N/m with the mesh and the thickness.", "The cut breaks 35.9 Ho–Pt (3.16 Å), 12.0 Pt–Pt (2.69 Å) and 4.0 Ho–Ho (3.30 Å) bonds per nm², for the two new faces together.", "The slab's two sides differ, so its energy and stress are their means, and any pair of numbers is in the order of the terminations.", "The slab is bare and stoichiometric. A learned potential (PET-OMat) chose its cut and starting positions, from which r²SCAN relaxed it, with its middle held. A reconstruction may have been missed, and no other thickness was tried.", "The values leave out spin–orbit coupling.", "The remaining notes are on the crystal's structure and ground state.", "A real form can lie above another if it is made at high pressure or temperature. DFT can also misrank two forms, as r²SCAN puts rutile above anatase, and hcp Co above bcc.", "Ho is calculated as trivalent, with its 4f electrons held in the core, so their moment and levels are left out. Its PAW file is pslibrary's, regenerated with an added f projector that was set by agreement with VASP.", "The ground state's values with spin–orbit coupling are our DFT code's without it, plus the changes that VASP finds in r²SCAN, since our DFT code can't add it with our PAW files that hold 4f electrons in the core."], "values": {"mean_surface_energy_J_per_m2": 1.76, "work_function_eV": [4.89, 3.89], "mean_tensile_surface_stress_averaged_over_directions_N_per_m": 1.3, "outer_atoms_move_out_from_slab_middle_A": [{"Pt": -0.13}, {"Ho": -0.12}]}, "structure": {"origin_choice": 2, "cell": {"a": 7.614}, "sites": [["Ho", "8a", 0.125, 0.125, 0.125], ["Pt", "16d", 0.5, 0.5, 0.5]], "relaxed_in": "r²SCAN", "starting_structure": "a measured one from the Crystallography Open Database", "slab": {"atoms": 24, "thickness_A": 17.6, "surface_cell": {"a": 5.38, "b": 5.38, "gamma": 120.0}}}, "ground_state": {"method": "r²SCAN", "program": "our DFT code", "energy_above_hull_meV_per_atom": 61, "magnetic_order_without_4f_moments": "none"}, "notes_on_the_results": {"notes": ["Another cut of this face gives 1.66 J/m², as the mean of its two sides.", "Another cut of this face gives 1.77 J/m².", "The remaining notes are on the crystal's structure and ground state.", "The crystal lies 61 meV per atom above another structure of this formula, one built by analogy in space group Cmcm."]}, "run_times": {"this_property": ["The learned potential PET-OMat, first guess at the structure, which DFT may not use (6 atoms): 6 s on 4 vCPUs (AMD EPYC).", "The learned potential PET-OMat, screening and relaxations of candidate slabs, 3 runs (at most 112 atoms): from 64 s (1 face) to 4.8 min (7 faces) on 16 vCPUs, summing to 7.8 min.", "Our DFT code, r²SCAN relaxation in a fixed cell, 6 runs (cell with vacuum): from 32 s (24 atoms, 49 k-points, 5 steps) to 4.9 min (48 atoms, 28 k-points, 9 steps) on 16 vCPUs (Intel Xeon), summing to 11 min.", "Our DFT code, r²SCAN single point, 8 runs: from 33 s (12 atoms, 1,152 k-points) to 4.7 min (48 atoms, 66 k-points, cell with vacuum) on 16 vCPUs (Intel Xeon), summing to 14 min.", "Our DFT code, r²SCAN single point, 2 runs (6 atoms): 62 s (1,815 k-points) and 3.7 min (2,200 k-points) on 4 vCPUs (Intel Xeon).", "Together these used 9.1 vCPU-hours.", "These runs were for 6 cuts of its faces together."]}}